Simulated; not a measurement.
{"material": "amorphous Si₈₈Mg₁₂ oxynitride with 59% N", "family": "silicate glasses and oxynitrides", "design": {"base": "Si", "second": "Mg", "second_percent": 12, "third": null, "third_percent": 0, "fourth": null, "fourth_percent": 0, "nitrogen": 59}, "nominal_atomic_percent": {"Mg": 4.89, "N": 34.94, "O": 24.28, "Si": 35.89}, "method": "One cell of this glass, which learned potentials quenched from the melt and DFT then relaxed. One cell's values scatter about the glass's. Springs kept the hot anions from pairing. So fast a quench leaves more disorder than a real glass has, and the composition may really crystallise or unmix. VASP then calculated the cells in r²SCAN+rVV10 at one k-point, without spin. A cell counts as relaxed if no force is over 0.15 eV/Å. A learned potential proposes how the ions follow a strain or a field, and directions in which it slides are pinned. That can leave one cell's modulus a fifth too high. The moduli are Voigt's averages, an upper bound. Neighbours are counted within 1.32 times the cation's usual distance to its three nearest anions, and their means are over the cations. The mean bond length averages each kind of bond's median. The formation energy is from the elements' crystals and molecules, whose runs had their own cutoff and k-meshes, with no correction. The electrons' responses are plain r²SCAN's. The spectrum is of independent electrons on a finer mesh, with the empty bands raised by HSE06's shift. Tauc's line is fitted where α is 30,000 to 200,000 per cm, and no gap is given where it ends well below the cells' lowest transitions. The index is at 633 nm, from ε∞ in a finite field, with that spectrum's dispersion.", "check_against_measurements": {"summary": "Against measurements on dense films and bulk glasses of oxides and oxynitrides, this method's mean error, and its root-mean-square error in a change, were: density 1% low and 5% (45 cases); Young's modulus 18% low and 21% (29 cases); index 1% high and 3% (34 cases); dielectric constant κ 3% low and 37% (76 cases); Tauc gap 13% low and 23% (31 cases, and 1 with no value). Over amorphous materials of all sorts, they were 1% high and 2% for 50 bond lengths, and 1% high and 13% for 53 coordination numbers. No formation energy or thermal conductivity was compared.", "properties": {"density": {"bar": "met", "least_change_taken_as_resolved": "12%"}, "Young's modulus": {"bar": "missed, with an error in a change of 21% (23% among films), against a bar of 11% and 64% for predicting no change", "least_change_taken_as_resolved": "26%"}, "refractive index": {"bar": "missed, with an error in a change of 4.1% among films, against a bar of 3.5% and 19% for predicting no change", "least_change_taken_as_resolved": "7%"}, "dielectric constant κ": {"bar": "missed, with an error in a change of 37% (45% among films), against a bar of 15% and 90% for predicting no change", "least_change_taken_as_resolved": "45%"}, "Tauc gap": {"bar": "missed, with an error in a change of 23%, against a bar of 9% and 39% for predicting no change", "least_change_taken_as_resolved": "26%"}, "mean bond length": {"bar": "missed, with an error in a change of 2.7% among films, against a bar of 2% and 22% for predicting no change", "least_change_taken_as_resolved": "4%"}, "mean coordination number": {"bar": "missed, with an error in a change of 13% (15% among films), against a bar of 10% and 69% for predicting no change", "least_change_taken_as_resolved": "17%"}}}, "atoms_in_the_cell": {"Mg": 5, "N": 36, "O": 25, "Si": 37}, "density_g_per_cm3": 2.892, "youngs_modulus_gpa": 166.954, "mean_coordination": 4.024, "mean_bond_length_angstrom": 1.746, "formation_energy_ev_per_atom": -1.733, "static_dielectric_constant": 7.985, "refractive_index": 1.849, "tauc_gap_ev": 4.803, "bulk_modulus_gpa": 119.937, "shear_modulus_gpa": 65.834, "electronic_dielectric_constant": 3.338, "hse06_gap_between_levels_at_gamma_ev": 4.225, "failures": [], "structure_from_the_learned_potential": {"cubic_cell_side_angstrom": 10.593, "positions_angstrom": {"Mg": [[4.702, 5.808, 8.791], [2.648, 2.345, 4.989], [6.873, 4.058, 4.768], [8.998, 5.895, 4.779], [9.301, 9.068, 7.435]], "N": [[4.849, 4.016, 4.715], [0.081, 4.418, 7.241], [3.576, 9.641, 10.451], [2.762, 8.663, 7.556], [2.803, 2.938, 3.148], [7.342, 10.582, 3.42], [5.104, 9.842, 7.74], [3.737, 1.929, 0.676], [1.942, 4.145, 0.814], [0.494, 9.498, 6.356], [9.397, 2.322, 7.165], [10.584, 5.551, 10.427], [5.274, 4.291, 7.486], [10.424, 2.394, 9.785], [9.962, 7.598, 9.062], [3.75, 9.349, 5.12], [3.057, 0.849, 6.547], [1.574, 0.569, 8.474], [1.498, 7.903, 10.451], [6.167, 3.287, 9.992], [2.284, 3.259, 8.482], [2.445, 8.48, 2.506], [9.381, 1.69, 2.619], [4.607, 10.36, 2.505], [8.095, 10.396, 6.392], [9.857, 7.642, 4.547], [3.412, 5.791, 3.036], [1.985, 7.36, 5.015], [6.508, 8.693, 4.718], [4.63, 6.723, 6.114], [7.855, 5.519, 0.351], [0.645, 6.439, 2.513], [9.444, 7.846, 0.953], [10.18, 3.92, 2.012], [9.082, 3.808, 4.795], [2.154, 5.717, 8.748]], "O": [[6.635, 8.768, 1.503], [8.376, 10.573, 0.899], [2.761, 4.693, 6.212], [4.073, 4.504, 10.155], [9.287, 0.219, 8.558], [8.422, 2.765, 0.564], [7.11, 5.969, 5.293], [9.791, 9.435, 2.8], [5.89, 0.354, 0.18], [0.144, 10.219, 10.481], [7.257, 9.104, 9.474], [6.92, 1.868, 7.842], [4.425, 1.829, 8.545], [5.018, 3.866, 1.947], [5.713, 0.648, 5.447], [4.862, 8.013, 3.123], [6.042, 6.095, 2.201], [3.972, 7.128, 0.758], [5.015, 7.763, 8.981], [0.882, 2.498, 5.433], [7.601, 4.093, 2.812], [8.516, 6.509, 2.866], [7.015, 7.777, 7.183], [1.016, 1.678, 1.321], [8.482, 4.188, 8.865]], "Si": [[0.891, 6.652, 9.457], [9.827, 3.368, 8.446], [8.785, 0.121, 2.515], [5.714, 2.859, 8.347], [4.507, 10.522, 6.223], [0.589, 5.085, 1.403], [8.311, 1.084, 7.427], [7.073, 9.848, 0.353], [2.834, 8.34, 0.772], [2.479, 4.319, 9.828], [7.084, 10.289, 5.099], [6.301, 7.294, 5.702], [4.448, 4.874, 6.109], [0.552, 8.267, 5.274], [3.986, 4.113, 3.248], [4.4, 0.319, 0.844], [7.736, 3.889, 10.278], [1.744, 4.54, 7.471], [9.183, 6.54, 10.456], [7.523, 5.548, 2.029], [6.185, 9.304, 3.004], [3.333, 7.892, 5.994], [9.118, 3.281, 3.169], [10.186, 3.204, 5.958], [2.316, 2.583, 1.594], [4.584, 6.681, 2.199], [2.854, 1.709, 8.114], [1.835, 10.138, 7.118], [10.516, 8.642, 10.493], [4.834, 3.281, 0.457], [3.702, 9.252, 3.387], [9.76, 7.706, 2.741], [6.25, 8.693, 8.267], [0.08, 0.781, 9.326], [3.909, 9.064, 8.802], [2.072, 6.865, 3.296], [10.055, 2.428, 1.054]]}}, "structure_relaxed_by_dft": {"cubic_cell_side_angstrom": 10.585, "positions_angstrom": {"Mg": [[4.816, 5.784, 8.827], [2.645, 2.276, 4.961], [6.864, 4.055, 4.77], [8.982, 5.894, 4.791], [9.294, 9.049, 7.434]], "N": [[4.844, 4.012, 4.715], [0.077, 4.413, 7.221], [3.579, 9.632, 10.444], [2.758, 8.65, 7.554], [2.799, 2.924, 3.137], [7.359, 10.54, 3.416], [5.095, 9.831, 7.728], [3.727, 1.93, 0.653], [1.939, 4.153, 0.807], [0.489, 9.498, 6.351], [9.393, 2.31, 7.149], [10.556, 5.548, 10.428], [5.298, 4.292, 7.475], [10.404, 2.403, 9.773], [9.945, 7.599, 9.064], [3.739, 9.343, 5.116], [3.051, 0.842, 6.538], [1.575, 0.578, 8.469], [1.483, 7.907, 10.447], [6.157, 3.283, 9.977], [2.288, 3.267, 8.469], [2.438, 8.476, 2.511], [9.369, 1.69, 2.617], [4.612, 10.354, 2.497], [8.082, 10.367, 6.401], [9.826, 7.652, 4.547], [3.401, 5.787, 3.041], [1.966, 7.354, 5.016], [6.498, 8.671, 4.708], [4.627, 6.722, 6.099], [7.823, 5.519, 0.345], [0.631, 6.442, 2.515], [9.415, 7.845, 0.959], [10.176, 3.917, 2.018], [9.067, 3.804, 4.794], [2.127, 5.722, 8.743]], "O": [[6.632, 8.749, 1.489], [8.382, 10.561, 0.901], [2.764, 4.715, 6.213], [4.079, 4.516, 10.147], [9.291, 0.215, 8.554], [8.414, 2.768, 0.559], [7.102, 5.957, 5.291], [9.83, 9.432, 2.791], [5.895, 0.354, 0.179], [0.147, 10.221, 10.484], [7.263, 9.1, 9.462], [6.928, 1.851, 7.852], [4.426, 1.833, 8.521], [5.009, 3.867, 1.944], [5.72, 0.638, 5.434], [4.85, 8.015, 3.114], [6.032, 6.096, 2.221], [3.955, 7.117, 0.756], [5.03, 7.751, 8.974], [0.888, 2.504, 5.41], [7.588, 4.087, 2.812], [8.509, 6.493, 2.869], [7.02, 7.766, 7.177], [1.008, 1.684, 1.309], [8.464, 4.188, 8.846]], "Si": [[0.877, 6.651, 9.46], [9.811, 3.367, 8.428], [8.801, 0.113, 2.517], [5.72, 2.852, 8.331], [4.505, 10.512, 6.212], [0.585, 5.084, 1.403], [8.313, 1.069, 7.424], [7.079, 9.839, 0.349], [2.82, 8.341, 0.777], [2.485, 4.332, 9.811], [7.086, 10.26, 5.092], [6.289, 7.283, 5.699], [4.448, 4.877, 6.108], [0.537, 8.265, 5.274], [3.978, 4.105, 3.254], [4.4, 0.32, 0.838], [7.719, 3.886, 10.264], [1.742, 4.55, 7.465], [9.157, 6.538, 10.453], [7.507, 5.543, 2.032], [6.186, 9.28, 2.998], [3.32, 7.886, 5.994], [9.11, 3.28, 3.169], [10.181, 3.201, 5.948], [2.311, 2.591, 1.58], [4.571, 6.673, 2.198], [2.85, 1.715, 8.099], [1.835, 10.124, 7.12], [10.492, 8.647, 10.498], [4.828, 3.278, 0.455], [3.69, 9.259, 3.385], [9.75, 7.694, 2.737], [6.256, 8.699, 8.252], [0.088, 0.789, 9.327], [3.908, 9.05, 8.796], [2.062, 6.863, 3.302], [10.041, 2.432, 1.046]]}}, "run_times": ["melt and quench on the learned potential PET-MAD-S 1.6 (with VASP's single points, to correct its pressure), 6 runs (98 to 103 atoms): 2,980 to 4,328 s each on 4 vCPUs (AMD EPYC, Intel Xeon).", "r²SCAN+rVV10 relaxation in VASP, 6 runs (98 to 103 atoms): 221 to 619 s each on 16 vCPUs (AMD EPYC, Intel Xeon).", "r²SCAN response to a field in VASP, 4 runs (98 to 103 atoms): 415 to 749 s each on 16 vCPUs (Intel Xeon).", "r²SCAN+rVV10 force constants in VASP, 4 runs (98 to 103 atoms): 445 to 876 s each on 16 vCPUs (AMD EPYC, Intel Xeon).", "r²SCAN+rVV10 elastic constants in VASP, 6 runs (98 to 103 atoms): 474 to 815 s each on 16 vCPUs (AMD EPYC, Intel Xeon).", "HSE06 levels in VASP, 4 runs (98 to 103 atoms): 74 to 112 s each on 16 vCPUs (Intel Xeon).", "r²SCAN optical spectrum in VASP, 4 runs (98 to 103 atoms): 313 to 583 s each on 16 vCPUs (AMD EPYC, Intel Xeon)."]}